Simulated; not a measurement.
{"series": "Knocking Mo, kicked with one shared ligand, off bare Mo(100), along the normal, after a modification (1 in the cell, or 1.3 per nm²)", "what_changes": "the modifier, and with it the site", "about": "These values are gathered from the members' own records, and the series may have further members that aren't given here. A pair of members is compared in the methods that have both. The methods disagree on it if two put it in opposite orders, each by more than any stated margin, and it's otherwise too close to tell if one is within that margin. Signs are counted likewise. A percentage is null where the mean size is within the margin. Agreement between methods doesn't show that they're right.", "quantities": [{"quantity": "the least kick that takes it off, in eV", "methods_and_checks": ["Molecular dynamics in r²SCAN in VASP, on few k-points, with each threshold found to within 3%. Where surfaces are compared, each has one site, chosen for its few bonds to the host, and beside a foreign atom if any is. It needn't be the easiest site. A group's atoms all get the same velocity, and the threshold for a recoil of just one of them could be quite different. A sample was searched again in other functionals. Three thresholds in r²SCAN were checked against electron-beam damage. A threshold's largest part is the energy to free an atom, which was checked by 24 elements' cohesive energies, without zero-point or spin–orbit terms. In r²SCAN those are a mean of 0.36 eV (6%) off, and the differences between elements 0.51 eV (25%), of which 94% have the right sign. The three thresholds meet the marks that were set beforehand, but those differences miss theirs, of 20%, so a comparison between elemental solids is rough."], "members": [{"member": "added Cl: MoCl from atom 50, with 10 bonds to Mo", "r²SCAN": 7.86}, {"member": "added F: MoF from atom 50, with 10 bonds to Mo", "r²SCAN": 7.72}, {"member": "added N: MoN from atom 48, with 13 bonds to Mo", "note": "Mo leaves. Its own record lists doubts.", "r²SCAN": 7.84}, {"member": "added S: MoS from atom 53, with 13 bonds to Mo", "note": "Mo leaves. Its own record lists doubts.", "r²SCAN": 10.1}]}, {"quantity": "the frozen removal energy, in eV", "methods_and_checks": ["In VASP, on few k-points. The energy to take the kicked atoms far away with every atom frozen, theirs and the slab's, as single points on the r²SCAN structure. The slab and the free atoms are each neutral, and each the lowest that a few starting spins led to. The other methods start from r²SCAN's electronic states, and only rVV10 has long-range dispersion. Nothing relaxes, so it's more than a desorption energy. It can't be measured."], "members": [{"member": "added Cl: MoCl from atom 50, with 10 bonds to Mo", "r²SCAN": 7.57, "r²SCAN+rVV10": 8.04, "PBEsol": 8.97, "RPBE": 6.95}, {"member": "added F: MoF from atom 50, with 10 bonds to Mo", "r²SCAN": 7.52, "r²SCAN+rVV10": 7.93, "PBEsol": 8.87, "RPBE": 6.9}, {"member": "added N: MoN from atom 48, with 13 bonds to Mo", "note": "Its own record lists doubts.", "r²SCAN": 11.02, "r²SCAN+rVV10": 11.51, "PBEsol": 12.66, "RPBE": 10.11}, {"member": "added S: MoS from atom 53, with 13 bonds to Mo", "note": "Its own record lists doubts.", "r²SCAN": 10.1, "r²SCAN+rVV10": 10.64, "PBEsol": 12.15, "RPBE": 9.2}], "agreement": {"margin": 0.1, "all methods": {"on_each_member's_sign": {"agree": 4, "disagree": 0}, "on_each_pair's_order": {"agree": 5, "disagree": 0, "too_close_to_tell": 1}}, "r²SCAN+rVV10 against r²SCAN": {"on_each_member's_sign": {"agree": 4, "disagree": 0}, "on_each_pair's_order": {"agree": 5, "disagree": 0, "too_close_to_tell": 1}, "mean_difference": 0.478, "mean_absolute_difference_as_percent_of_the_mean_size": 5.3, "mean_absolute_difference_in_changes_between_members_as_percent_of_their_mean_size": 3.1}, "PBEsol against r²SCAN": {"on_each_member's_sign": {"agree": 4, "disagree": 0}, "on_each_pair's_order": {"agree": 5, "disagree": 0, "too_close_to_tell": 1}, "mean_difference": 1.61, "mean_absolute_difference_as_percent_of_the_mean_size": 17.8, "mean_absolute_difference_in_changes_between_members_as_percent_of_their_mean_size": 18.0}, "RPBE against r²SCAN": {"on_each_member's_sign": {"agree": 4, "disagree": 0}, "on_each_pair's_order": {"agree": 5, "disagree": 0, "too_close_to_tell": 1}, "mean_difference": -0.762, "mean_absolute_difference_as_percent_of_the_mean_size": 8.4, "mean_absolute_difference_in_changes_between_members_as_percent_of_their_mean_size": 8.8}}}]}